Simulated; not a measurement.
{"formula": "Ru2CrGe", "space_group": "P4/mmm", "property": "electric field gradients and quadrupole couplings", "method": {"name": "r²SCAN", "program": "dft", "known_error": "In our tests on 74 crystals, none a known magnet or with a U, 83 quadrupole couplings lay typically 10% from the measured ones, but small ones can be far off, and in four salts with nearly degenerate d orbitals Fe's Mössbauer splittings were mostly 1.6 to 3 times too large."}, "notes": ["The gradients are for atoms at rest. Vzz is the tensor's principal value of largest size. A coupling is the size of eQVzz/h, for the isotope's tabulated quadrupole moment Q (Stone, IAEA, INDC(NDS)-0833, 2021).", "The gradients are those of the magnetic state, whose order, uneven filling of the orbitals or slight distortion can give a site a gradient or an asymmetry that the structure's symmetry forbids. Where it makes a site's atoms differ, the largest is given. An NQR line leaves out the hyperfine field of that order, which would split it.", "The remaining notes are on the crystal's structure and ground state.", "r²SCAN puts the magnetic metals Cr, Fe and Co too low in energy beside many of their compounds, so one that has been made can seem unstable, most of all where that element is among its competing phases.", "r²SCAN can give a metal moments that are too large, or that the real one lacks, and can choose the wrong order."], "caution": "Some of these results are doubtful; see the notes after them.", "structure": {"cell": {"a": 4.223, "c": 3.004}, "sites": [["Ru", "2e", 0, 0.5, 0.5], ["Cr", "1a", 0, 0, 0], ["Ge", "1c", 0.5, 0.5, 0]], "relaxed_in": "r²SCAN", "starting_structure": "a calculated one from the Open Quantum Materials Database"}, "values": {"sites": {"Ru": {"Vzz_1e21_V_per_m2": 0.94, "asymmetry": 0.22, "isotope": "101Ru", "quadrupole_coupling_size_MHz": 10.4, "highest_NQR_line_MHz": 3.1}, "Cr": {"Vzz_1e21_V_per_m2": -1.61, "asymmetry": 0.0, "Vzz_axis": "along c", "isotope": "53Cr", "quadrupole_coupling_size_MHz": 5.83, "highest_NQR_line_MHz": 2.91}, "Ge": {"Vzz_1e21_V_per_m2": 4.83, "asymmetry": 0.0, "isotope": "73Ge", "quadrupole_coupling_size_MHz": 22.9, "highest_NQR_line_MHz": 3.82}}}, "ground_state": {"method": "r²SCAN", "program": "dft", "energy_above_hull_meV_per_atom": 105, "magnetic_order": "antiferromagnetic"}, "notes_on_the_results": {"notes": ["By Löwdin's projections, Cr's d orbitals hold 4.87 electrons, and dxy + dx²−y² − (dxz + dyz)/2 − dz² is −0.05, with z along the axis of Vzz. These counts move charge from anions to cations, so they compare only between sites with like neighbours, and to about 0.03 electron. A positive imbalance makes Vzz more positive, but uneven p orbitals, which aren't counted, often outweigh it.", "At Ru and Ge, a coarser mesh of k-points may change the gradient by up to a quarter, or by 0.04 × 10²¹ V/m² where it is small.", "The remaining notes are on the crystal's structure and ground state.", "The crystal lies 105 meV per atom above another structure of this formula, one from the Materials Project in space group Fm-3m."]}, "run_times": {"this_property": ["r²SCAN single point with electric field gradients, 2 runs (8 atoms, spin-polarised): 19 s (12×12×12 k-mesh) and 34 s (16×16×16 k-mesh) on 16 vCPUs (Intel Xeon).", "r²SCAN single point (8 atoms, 864 k-points, spin-polarised): 64 s on 4 vCPUs (Intel Xeon).", "Together these used 18 vCPU-minutes."]}}